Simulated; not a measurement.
{"kind": "the pinning of a ferroelectric domain wall by a point defect", "material": "AlN", "phase": "wurtzite (P6₃mc), whose non-polar parent has flat hexagonal layers. That phase is assumed, and needn't be the stable one, nor switch in practice", "condition": "a bulk crystal strained across its polar axis, by +4% in both directions, with c relaxed, as in a film", "wall": "180° wall on (10-10), the zigzag inversion boundary IDB*", "defect": "Mg in place of Al, with a charge of −1", "site": "at (0.333, 0.667, 0) of the non-polar parent's cell", "method": "Plane-wave PAW DFT at 0 K, with no applied field and no zero-point energy, in our DFT code, whose builds are named with the runs below. The main method is r²SCAN+rVV10, on whose forces the structures were relaxed. The periodic cell has 216 sites and two walls, and is 25 Å long. Its vectors are held at the clean cell's, midway through a step. The defect repeats every 9.7 Å along the wall, one to 94 Å², and every energy is for that area. A uniform background balances its charge, with no correction. Its images make a charged sheet, whose field can attract a wall that is more polarisable than a domain. One wall was put at 4 places, 2.8 Å apart. At each, the defect began on its own site, wherever the switching had carried that, and its diffusion wasn't searched. Deep in a domain the defect lies 7.5 Å or more from either wall. Each time DFT relaxed it, the learned potential PET-MAD then relaxed 11 shaken copies, and DFT tried the lowest other forms that it found, and those from the wall's other places, if any. A wall's stated distance leaves out any slide or lean of under a fifth of a step. At its lowest place, the host's moves and any empty site count from a clean cell whose wall lies only about there, which can shift them by 0.1 Å or more. A climbing elastic band joins each place to the next. It began on the clean wall's path, and on another too where PET-MAD found a lower one from other orders of the moving rows. The wall was held flat, so that all the rows of atoms in one plane reverse together, and PET-MAD proposed the band's steps. A wall that moves row by row meets lower barriers. The values in r²SCAN, PBEsol, LDA and HSE06 are single points on the main method's structures, stretched to each one's own lattice, which tend to agree better than separate relaxations would. Our DFT code's energies are on a shifted 2×2×1 k-mesh, at a cutoff of 540 eV (510 in HSE06). Its search for lower electronic states was on for each of those points, which were closed shells, without spin.", "numerical_checks": "For 55 cases in AlN, GaN and ZnO, a cell of 1.5 or 2 times the area, with longer columns, changed 54 bindings by 0.012 eV on average (7% of their mean size, and 0.15 eV at most, though some under 0.04 eV rose by half or more), and one by 0.22 eV, or 46% (GaN's N vacancy with a charge of +3, which took another form in the wider cell). But the barrier through the defect, less the clean wall's, fell in 46 of the 47 that have one, on average by about 100% of its mean size, and in nine enough to change its sign. For three defects in PbTiO₃, at 2.25 times the area, those two changes were 27% and 87%. For six at HfO₂'s Pbca wall, at twice the area, they were 7% and 104%, and for a charged vacancy the second changed sign. At another of HfO₂'s (010) walls three bindings fell by 8 to 38%, most for a charged vacancy that had held the wall partway through a step. So barriers, and such bindings, hold only for the cell that is named. Other walls of fluorites, and the niobates, hadn't been compared so. In 16 cases VASP's bindings on the same structures differed by 4% on average. Three times as many shaken copies changed none of 15 defects in AlN, HfO₂ and PbTiO₃ by over 1 meV, but shakes can miss a lower form altogether. Only fluorites can have had such starts, and the method says if they did. ", "series": ["The 180° wall on (10-10), the zigzag inversion boundary IDB*, in AlN, a bulk crystal strained across its polar axis, by +4% in both directions, with c relaxed, as in a film, with a defect at (0.333, 0.667, 0) of the non-polar parent's cell, in a supercell of 216 sites, changing the defect", "The 180° wall on (10-10), the zigzag inversion boundary IDB*, in AlN, with Mg in place of Al, with a charge of −1, at (0.333, 0.667, 0) of the non-polar parent's cell, changing the biaxial strain"], "lab_check": "No measured barrier or binding energy was found, nor any directly measured wall energy, so those are unchecked. The main method met five of six marks on walls' structure and gap, which were set beforehand. At GaN's (10-10) wall one domain's Ga layers lie 7.5 pm along c from the other's N layers, against a measured 8 ± 1 (7% less), and the wall expands by 4.7 pm, against 0 ± 4, which is the miss (1.7% of the planes' spacing; Labat et al., doi:10.1021/acsnano.5b03857). That plane is lower than (11-20), as is seen. The gap there is unchanged within 0.4%, where luminescence suggests a fall of 0.55% (arXiv:1607.04036). That met its mark only barely, so small changes of a gap shouldn't be trusted. In GaN with 31% Sc, the steps between facing columns are 2% larger for the metals, and 15% smaller for N, than those imaged in a film that its authors modelled at that share (arXiv:2312.08645).", "frame": "The wall lies in the xy plane, with the domain A above it and B below, and a step moves it upwards, so that B grows. From the non-polar parent, A's cations are shifted against its anions towards +x, and B's towards −x, and at a 90° wall both towards +z as well. A row is a line of atoms along x.", "meanings": "The binding energy is how far the lowest of the wall's places lies below the defect deep in the domain that it prefers. It's about zero or negative for a defect that repels the wall. The highest climb is the largest rise from any place to a later one as the wall passes, where steps beyond those calculated are taken to have the clean barrier.", "binding_energy_eV": {"r²SCAN+rVV10": 0.137, "r²SCAN": 0.132, "PBEsol": 0.136, "LDA": 0.141, "HSE06": 0.136}, "energy_deep_in_B_less_that_deep_in_A_eV": {"r²SCAN+rVV10": 0.0, "r²SCAN": 0.0, "PBEsol": 0.0, "LDA": 0.0, "HSE06": 0.0}, "clean_wall's_barrier_eV": {"r²SCAN+rVV10": 2.007, "r²SCAN": 2.039, "PBEsol": 1.765, "LDA": 1.817, "HSE06": 1.975}, "barrier_of_the_step_through_the_defect_upwards_and_downwards_eV": {"r²SCAN+rVV10": [2.066, 1.855], "r²SCAN": [2.102, 1.895], "PBEsol": [1.836, 1.634], "LDA": [1.871, 1.664], "HSE06": [2.045, 1.837]}, "highest_climb_to_pass_the_defect_upwards_and_downwards_eV": {"r²SCAN+rVV10": [2.156, 2.168], "r²SCAN": [2.184, 2.194], "PBEsol": [1.913, 1.923], "LDA": [1.969, 1.982], "HSE06": [2.123, 2.131]}, "agreement": "The methods agree on the sign of the defect's binding energy to the wall, and span 6% of the largest value. The methods agree on the sign of the barrier of the step through the defect, as the mean of its two directions, less the clean wall's, and span 40% of the largest value. The methods agree on the sign of the highest climb to pass the defect, in the harder direction, less the clean wall's barrier, and span 6% of the largest value.", "as_the_wall_passes": {"states": ["defect deep in A", "wall 3.7 Å below the defect", "top of band 1", "wall 0.9 Å below the defect", "top of band 2", "wall 1.9 Å above the defect", "top of band 3", "wall 4.7 Å above the defect", "defect deep in B"], "energies_eV": {"r²SCAN+rVV10": [0.0, -0.02, 2.031, -0.137, 1.929, 0.074, 2.019, 0.009, 0.0], "r²SCAN": [0.0, -0.02, 2.062, -0.132, 1.97, 0.075, 2.052, 0.01, 0.0], "PBEsol": [0.0, -0.016, 1.787, -0.137, 1.7, 0.065, 1.776, 0.008, 0.0], "LDA": [0.0, -0.016, 1.842, -0.141, 1.73, 0.066, 1.828, 0.008, 0.0], "HSE06": [0.0, -0.018, 1.996, -0.136, 1.909, 0.072, 1.987, 0.009, 0.0]}}, "in_r²SCAN+rVV10": {"clean_wall_energy_mJ_per_m2": 208, "single_domain": {"lattice_Å": {"a": 3.228, "c": 4.846}, "tensile_stress_GPa": {"a": 16.4, "c": 0.0}, "change_of_polarisation_as_the_wall_passes_by_Berry_phases_µC_per_cm2": 232.2}, "deep_in_A": {"Mg in place of Al": {"distances_to_the_nearest_counter_ions_Å": [2.07, 2.08, 2.08, 2.08, 2.87], "Bader_charge": 1.7}, "furthest_move_of_a_host_atom": "N, by 0.17 Å"}, "deep_in_B": {"Mg in place of Al": {"distances_to_the_nearest_counter_ions_Å": [2.08, 2.08, 2.08, 2.08, 2.88], "Bader_charge": 1.7}, "furthest_move_of_a_host_atom": "N, by 0.17 Å"}, "at_the_lowest_of_the_wall's_places": {"Mg in place of Al": {"distances_to_the_nearest_counter_ions_Å": [2.06, 2.06, 2.09, 2.16, 2.79], "Bader_charge": 1.7}, "furthest_move_of_a_host_atom": "N, by 0.16 Å"}}, "from_the_last_filled_level_to_the_first_empty_one_on_the_k-mesh_deep_in_A_deep_in_B_and_at_the_lowest_place_eV": {"about": "The charged sheet bends the bands across this cell, which can narrow these by 1 eV or more, and in a squat cell its images can widen them. So they're neither the crystal's gap nor a lone defect's level.", "r²SCAN+rVV10": [4.39, 4.39, 4.33], "HSE06": [5.14, 5.14, 5.08], "with_the_walls_and_no_defect": {"r²SCAN+rVV10": 4.79, "HSE06": 5.54}}, "structure_in_r²SCAN+rVV10": {"about": "The atoms within 3.9 Å of the defect at the lowest of the wall's places, in Å from it.", "atoms": ["Mg 0.000 0.000 0.000", "N -0.433 1.743 1.005", "N -0.433 -1.743 1.005", "N 0.026 0.000 -2.086", "N 2.160 0.000 -0.046", "Al 1.916 0.000 -1.940", "N -2.792 0.000 0.013", "Al -2.295 -1.637 0.930", "Al -2.295 1.638 0.930", "Al 2.545 1.596 0.889", "Al 2.545 -1.597 0.889", "Al 0.121 -1.635 2.788", "Al 0.121 1.635 2.788", "Al 0.108 3.232 0.025", "Al 0.108 -3.233 0.025", "Al -0.492 1.611 -2.867", "Al -0.492 -1.611 -2.867", "Al -2.880 0.000 -1.928", "N -0.395 0.000 3.725", "N 0.009 3.227 -1.936", "N 0.009 -3.227 -1.936", "N 2.032 1.615 2.786", "N 2.032 -1.616 2.786", "N 2.050 3.231 -0.009", "N 2.050 -3.232 -0.009"]}, "run_times": ["r²SCAN+rVV10 relaxation of the unit cell in our DFT code, with starts or steps proposed by the learned potential PET-MAD, and its Berry phases, 2 runs (4 atoms): 26 to 50 s each on 8 vCPUs (AMD EPYC).", "r²SCAN+rVV10 relaxations and elastic bands of a clean wall in our DFT code, with starts or steps proposed by the learned potential PET-MAD (36 atoms): 492 s on 8 vCPUs (AMD EPYC).", "r²SCAN+rVV10 single points in our DFT code, with a search for lower electronic states (36 atoms): 27 s on 8 vCPUs (AMD EPYC).", "r²SCAN+rVV10 relaxations and elastic bands of the clean wall in the defect's cell, in our DFT code, with starts or steps proposed by the learned potential PET-MAD (216 atoms): 2,561 s on 16 vCPUs (AMD EPYC).", "r²SCAN+rVV10 relaxations of the defect with the wall at one place, in our DFT code, with starts or steps proposed by the learned potential PET-MAD, 6 runs (216 atoms): 115 to 859 s each on 16 vCPUs (AMD EPYC, Intel Xeon).", "r²SCAN+rVV10 relaxations in our DFT code, where the defect's forms at the wall's places differed, from each other's: 5 s on 16 vCPUs (AMD EPYC).", "r²SCAN+rVV10 elastic bands of one step of the wall, in our DFT code, with starts or steps proposed by the learned potential PET-MAD, 3 runs (216 atoms): 1,309 to 3,767 s each on 16 vCPUs (Intel Xeon).", "r²SCAN+rVV10 single points in our DFT code, with a search for lower electronic states, 2 runs (216 atoms): 228 to 2,196 s each on 16 vCPUs (Intel Xeon).", "r²SCAN relaxation of the unit cell in our DFT code, with starts or steps proposed by the learned potential PET-MAD, and its Berry phases, 2 runs (4 atoms): 22 to 28 s each on 8 vCPUs (AMD EPYC).", "r²SCAN single points in our DFT code, with a search for lower electronic states, 2 runs (216 atoms): 159 to 223 s each on 16 vCPUs (AMD EPYC, AMD EPYC 9R45).", "PBEsol relaxation of the unit cell in our DFT code, with starts or steps proposed by the learned potential PET-MAD, and its Berry phases, 2 runs (4 atoms): 20 to 32 s each on 8 vCPUs (AMD EPYC).", "PBEsol single points in our DFT code, with a search for lower electronic states, 2 runs (216 atoms): 343 to 376 s each on 16 vCPUs (Intel Xeon, Intel Xeon 6975P-C).", "LDA relaxation of the unit cell in our DFT code, with starts or steps proposed by the learned potential PET-MAD, and its Berry phases, 2 runs (4 atoms): 17 to 19 s each on 8 vCPUs (AMD EPYC).", "LDA single points in our DFT code, with a search for lower electronic states, 2 runs (216 atoms): 212 to 281 s each on 16 vCPUs (Intel Xeon, Intel Xeon 6975P-C).", "HSE06 relaxation of the unit cell in our DFT code, with starts or steps proposed by the learned potential PET-MAD, 2 runs (4 atoms): 19 to 23 s each on 8 vCPUs (AMD EPYC).", "HSE06 single points in our DFT code, with a search for lower electronic states (216 atoms): 3,242 s on 16 vCPUs (Intel Xeon 6975P-C).", "HSE06 single points in our DFT code, with a search for lower electronic states (216 atoms): 118 s on one H100."]}